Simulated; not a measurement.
{"formula": "LaY2Au3", "space_group": "P4/mmm", "property": "plasma frequency and Fermi velocity", "method": {"name": "r²SCAN", "program": "The DFT code and BoltzTraP2 26.3.1", "known_error": "In our tests on 28 metals, its plasma frequencies missed the measured ones by 13% in the median and were mostly too high, most of all in the magnets Fe and FeSn, at 1.7 and 2.6 times the measured."}, "notes": ["BoltzTraP2 interpolated the bands from 140 irreducible k-points. The sums over the Fermi surface are at 300 K, without spin–orbit coupling. The plasma frequency is Drude's, unscreened. All electrons are taken to have one mean free path λ, which isn't calculated. Correlations that make electrons heavier are left out."], "values": {"plasma_frequency_eV": 4.94, "rms_fermi_velocity_1e5_m_per_s": 5.98, "resistivity_times_mean_free_path_1e-16_ohm_m2": 12.6, "lowest_plasma_frequency_eV": 3.68, "highest_plasma_frequency_eV": 5.46, "resistivity_times_mean_free_path_along_best_axis_1e-16_ohm_m2": 10.5, "resistivity_times_mean_free_path_along_worst_axis_1e-16_ohm_m2": 20.8}, "structure": {"cell": {"a": 3.643, "c": 10.943}, "sites": [["La", "1a", 0, 0, 0], ["Y", "2g", 0, 0, 0.3393], ["Au", "1d", 0.5, 0.5, 0.5], ["Au", "2h", 0.5, 0.5, 0.1897]], "relaxed_in": "r²SCAN", "starting_structure": "a calculated one from the Alexandria database"}, "ground_state": {"method": "r²SCAN", "program": "dft", "energy_above_hull_meV_per_atom": 52, "magnetic_order": "none"}, "notes_on_the_results": {"notes": ["The plasma frequency is 5.46 eV in the ab plane and 3.68 along c, with a root mean square of 4.94. On their own k-mesh, these sums have 0.63 states per eV and atom at the Fermi level.", "The resistivity times λ is 10.5 × 10⁻¹⁶ Ω m² in the ab plane and 20.8 along c, with a harmonic mean of 12.6."]}, "run_times": {"this_property": ["r²SCAN single point with band energies, 2 runs (6 atoms, 324 k-points): 11 s (bands at 60 k-points) and 13 s (bands at 140 k-points) on 4 vCPUs (AMD EPYC).", "r²SCAN single point with band energies (6 atoms, 324 k-points, bands at 320 k-points): 9 s on 16 vCPUs (AMD EPYC).", "BoltzTraP2, band interpolation and Boltzmann transport, 2 runs (6 atoms, 7 bands): 7 s (60 irreducible k-points) and 8 s (140 irreducible k-points) on 4 vCPUs (AMD EPYC).", "Together these used 5.0 vCPU-minutes."]}}